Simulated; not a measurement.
{"formula": "CoPt4Cu", "space_group": "P4/mmm", "property": "Bader charges", "method": {"name": "r²SCAN, with Bader's analysis of the density", "program": "our DFT code", "known_error": "In our tests on over 100 crystals, our DFT code's and VASP's mean charges of an element differed by 0.01 e in the median, and by about 0.3 e at most, in perchlorates, where our DFT code's match a calculation with all the electrons."}, "notes": ["Sites are numbered by element in the order of the structure's list, and are given only where an element's atoms differ by 0.05 e or more.", "A Bader charge is not an oxidation state: in a salt it's usually smaller, and in an alloy it also counts how the atoms share the space.", "Our own script averages the atoms' charges, and gives any maximum of the density on a bond between two like atoms of a non-metal or metalloid to those atoms.", "Electrons between the atoms, as in an electride, count as an atom's unless the density has a maximum there.", "The values leave out spin–orbit coupling.", "The remaining notes are on the crystal's structure and ground state.", "r²SCAN puts the magnetic metals Cr, Fe and Co too low in energy beside many of their compounds, so one that has been made can seem unstable, most of all where that element is among its competing phases.", "r²SCAN can give a metal moments that are too large, or that the real one lacks, and can choose the wrong order."], "values": {"mean_charges_e": {"Co": 0.64, "Pt": -0.26, "Cu": 0.41}, "charges_of_unlike_sites_e": {"Pt1": -0.23, "Pt2": -0.3}, "mean_basin_volumes_Å3": {"Co": 9.7, "Pt": 16.1, "Cu": 10.0}}, "structure": {"cell": {"a": 2.725, "c": 11.326}, "sites": [["Co", "1a", 0, 0, 0], ["Pt", "2g", 0, 0, 0.3406], ["Pt", "2h", 0.5, 0.5, 0.1574], ["Cu", "1d", 0.5, 0.5, 0.5]], "relaxed_in": "r²SCAN", "starting_structure": "a calculated one from the Alexandria database"}, "ground_state": {"method": "r²SCAN", "program": "our DFT code", "energy_above_hull_meV_per_atom": 23, "magnetic_order": "antiferromagnetic"}, "run_times": {"this_property": ["Our DFT code, r²SCAN single point with Bader charges (12 atoms, 648 k-points, spin-polarised): 43 s on 16 vCPUs (AMD EPYC)."]}}